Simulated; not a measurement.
{"formula": "Sr6NiRu2O12", "space_group": "C2/m", "property": "refractive index and optical absorption", "method": {"name": "r²SCAN+U by independent particles, moved to HSE06's gap, without excitons, local fields, phonons or spin–orbit coupling", "program": "dft", "known_error": "We have no test on magnets, and in our tests on 54 other crystals with direct gaps over 1.2 eV, it missed the refractive index measured below the gap by 3% on average."}, "notes": ["In a magnet one shift for all transitions is crude, and those within an ion's own shell, which colour many such crystals, are missing.", "The onsets share the error of HSE06's gap. In our tests on 44 magnetic insulators of 3d metals, HSE06 missed the measured gap, mostly an edge of absorption, by 0.7 eV on average, and was usually too wide.", "The remaining notes are on the crystal's structure and ground state.", "r²SCAN+U can choose the wrong magnetic order, or give one to a crystal that really has none."], "caution": "Some of these results are doubtful; see the notes after them.", "structure": {"cell": {"a": 16.538, "b": 5.517, "c": 6.882, "beta": 113.59}, "sites": [["Sr", "4i", 0.112, 0, 0.7089], ["Sr", "4i", 0.2075, 0, 0.2907], ["Sr", "4i", 0.4516, 0, 0.7127], ["Ni", "2a", 0, 0, 0], ["Ru", "4i", 0.3339, 0, 0.0009], ["O", "4e", 0.25, 0.25, 0], ["O", "4i", 0.0561, 0, 0.3305], ["O", "4i", 0.2805, 0, 0.683], ["O", "4i", 0.3855, 0, 0.3162], ["O", "8j", 0.0859, 0.2581, 0.0001]], "relaxed_in": "r²SCAN+U (U = 2.4 eV on Ni)", "starting_structure": "a guess, made by putting other elements into another crystal's structure, and relaxing or resizing it with learned potentials"}, "values": {"refractive_index_at_long_wavelengths": 2.32, "electronic_permittivity": 5.36, "refractive_index_at_589_nm": 2.6, "refractive_index_at_589_nm_by_polarisation": {"perpendicular to the ab plane": 2.39, "along a": 2.69, "along b": 2.71}, "birefringence_at_long_wavelengths": 0.152, "birefringence_at_589_nm": 0.316, "abbe_number": null, "onset_of_direct_absorption_at_1_per_μm_eV": 2.28, "onset_above_band_gap_eV": 0.06, "onset_of_direct_absorption_at_10_per_μm_eV": 2.61, "direct_absorption_at_589_nm_per_μm": 0, "efficiency_of_an_ideal_solar_cell_0.5_μm_thick_by_direct_absorption_percent": 16.1}, "ground_state": {"method": "r²SCAN+U", "program": "dft", "energy_above_hull_meV_per_atom": 0, "magnetic_order": "antiferromagnetic"}, "notes_on_the_results": {"notes": ["Every transition is moved up by 0.92 eV, which makes the least direct gap 2.24 eV, as in HSE06. The band gap in HSE06 is 2.22 eV, and without phonons nothing is absorbed between the two.", "The transition across r²SCAN+U's least direct gap is weak: its Kane energy 2|p|²/m is 0.03 eV, as a mean over polarisations. That is summed over the 2 transitions within about 0.03 eV of the lowest. The first transition at that point whose mean Kane energy is 1 eV or more lies 2.03 eV higher.", "Some polarisation reaches 1 per μm at 2.27 eV, and at 2.41 eV all of them do, a spread of 0.14 eV. The first polarisation lies at 41° from c and the last along a, 72° apart.", "Up to 9 eV, the mean ε₂, smoothed, has peaks of 4.1 at 3.3 eV, 5.3 at 4.1 eV and 5.2 at 7.8 eV.", "The mean index rises by 0.4535 from 656 to 486 nm, for an Abbe number of 3.5, which doesn't count, since the crystal absorbs at or near those wavelengths.", "Sunlight (AM1.5G) offers 10.2 mA/cm² above the band gap of 2.22 eV, of which a film 500 nm thick on a mirror, with no reflection at its front, absorbs 9.1. With only the radiative loss of a perfect absorber with that gap, a film's efficiency would be 16.1%.", "HSE06 can hold up moments and open a false gap in a compound of a 4d or 5d metal that is really a metal, as many ruthenates and molybdates are.", "The remaining notes are on the crystal's structure and ground state.", "The crystal has moments on Ru, which has no U, and in our tests on such compounds the gap in r²SCAN+U was typically a third of HSE06's.", "The ground state leaves out spin–orbit coupling, which is strong on Ru, and can change or remove the moments, and with them the order and any gap."]}, "run_times": {"this_property": ["HSE06 single point with band energies (42 atoms, 24 k-points, bands at 5 k-points, spin-polarised): 2.1 min on 32 vCPUs (AMD EPYC).", "r²SCAN+U single point with independent-particle optics, 2 runs (42 atoms, 80 k-points, spin-polarised): 94 s (1 k-point for the optics, 144 empty bands) and 73 min (214 empty bands) on 16 vCPUs (AMD EPYC).", "Together these used 21 vCPU-hours."]}}